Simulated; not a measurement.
{"formula": "Ag2CdSiSe2S2", "space_group": "Fmm2", "property": "electric field gradients and quadrupole couplings", "method": {"name": "r²SCAN", "program": "dft", "known_error": "In our tests on 74 crystals, 83 quadrupole couplings of various elements lay typically 10% from the measured ones, and within 25% four times in five, though small ones can be far off."}, "notes": ["The gradients are for atoms at rest. Vzz is the tensor's principal value of largest size. A coupling is the size of eQVzz/h, for the isotope's tabulated quadrupole moment Q (Stone, IAEA, INDC(NDS)-0833, 2021).", "The remaining notes are on the crystal's structure and ground state.", "r²SCAN puts Cu's and Ag's filled d levels too high, so such a compound's gap is typically 0.6 to 1.1 eV too narrow, and can close."], "structure": {"cell": {"a": 7.944, "b": 8.165, "c": 11.811}, "sites": [["Ag", "8b", 0.25, 0.25, 0], ["Cd", "4a", 0, 0, 0.2357], ["Si", "4a", 0, 0, 0.7329], ["Se", "8c", 0, 0.2212, 0.8516], ["S", "8d", 0.2168, 0, 0.6246]], "relaxed_in": "r²SCAN", "starting_structure": "a calculated one from the Open Quantum Materials Database"}, "values": {"sites": {"Ag": {"Vzz_1e21_V_per_m2": 4.77, "asymmetry": 0.8}, "Cd": {"Vzz_1e21_V_per_m2": 8.7, "asymmetry": 0.23}, "Si": {"Vzz_1e21_V_per_m2": 0.51, "asymmetry": 0.71}, "Se": {"Vzz_1e21_V_per_m2": 24.3, "asymmetry": 0.75}, "S": {"Vzz_1e21_V_per_m2": 10.1, "asymmetry": 0.26, "Vzz_axis": "towards a neighbouring Si", "isotope": "33S", "quadrupole_coupling_size_MHz": 16.9, "highest_NQR_line_MHz": 8.56}}}, "ground_state": {"method": "r²SCAN", "program": "dft", "energy_above_hull_meV_per_atom": 38, "magnetic_order": "none"}, "notes_on_the_results": {"notes": ["By Löwdin's projections, S's p orbital along the axis of Vzz holds 1.40 electrons, and the two across it 1.74 each on average. These counts move charge from anions to cations, so they compare only between sites with like neighbours, and to about 0.03 electron. In our tests such counts followed large changes of a gradient, but not always those of about 10%."]}, "run_times": {"this_property": ["r²SCAN single point with electric field gradients (8 atoms, 200 k-points): 15 s on 4 vCPUs (AMD EPYC).", "r²SCAN single point (8 atoms, 200 k-points): 20 s on 4 vCPUs (AMD EPYC).", "Together these used 2.3 vCPU-minutes."]}}